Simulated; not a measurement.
{"material": "V₄As₃ on AlSb(001)", "family": "metallic compounds on III–V and II–VI semiconductors", "design": {"semiconductor": "AlSb", "face": "(001)", "contact": "V4As3"}, "name": "V₄As₃ on AlSb(001)", "semiconductor": "AlSb", "semiconductor_face": "(001)", "contact": "V4As3", "contact_structure": "relaxed from COD 1527137", "contact_space_group": "C2/m", "spin": "none, so any magnetic order is left out", "terminating_element": null, "segregated_element": null, "method": "Periodic cells of alternating semiconductor and contact, each with two interfaces and its own orientation of the contact, which takes the strain. The learned potential PET-MAD chose each cell's endings and arrangement. Our DFT code then relaxed all but the semiconductor's middle in r²SCAN (PAW, 480 eV). A barrier joins r²SCAN's Fermi level to the bulk's HSE06 band edges through the electrostatic potential in that middle, with spin–orbit coupling in the valence edge. It and the interface energy are means of the cell's two interfaces. The interface energy is against the bulk semiconductor and the strained contact, whose strain energy is the learned potential's, at the chemical potentials given, which are in the middle of any range that is left free, and against the pure element for any added atoms. That with no reservoir has each cell at the potentials that favour it least, of those that the two crystals allow. A relaxation has settled once its forces are under 0.12 eV/Å and the next step promises under 0.03 eV, or once they are under 0.35 eV/Å and two steps have gained under 0.03 eV.", "check_against_measurements": {"summary": "This method failed its comparison with measurements on such contacts. Against 47 published barriers of cleanly laid contacts on III–V crystals, nearly all pure metals and two on an antimony-covered face, it was 0.30 eV off (root mean square), and 0.19 eV too low on average. The difference between two contacts on one crystal was 0.22 eV off, which is worse than the 0.17 eV of predicting none, though the difference between two semiconductors under one metal did beat that. These compounds, the ordered alloys and interface energies are unchecked. So these values are this method's, and aren't known to be a real contact's.", "properties": {}}, "notes": ["arsenic's chemical potential is against its layers as r²SCAN relaxed them, which lie much further apart than in grey arsenic", "every interface is clean and at 0 K; the search lets the outer 3 to 4 Å of each crystal mix, which for a reactive metal can take up most or all of the contact, as that may be only 11 Å thick", "the search is short and can miss the lowest arrangement, and the barriers have no image lowering or band bending", "the k-mesh is shifted to leave out the zone's centre, so states at a band's very edge aren't sampled; a negative barrier means that the Fermi level lies in the band, and its size is rough", "VASP supplied the band edges' small steps from the k-mesh to the true extrema, and the spin–orbit shift"], "electron_barrier_eV": 1.1, "hole_barrier_eV": 0.47, "hse06_band_gap_eV": 1.57, "interface_energy_J_per_m2": 1.03, "interface_energy_with_no_reservoir_J_per_m2": 1.47, "values_are": "means over the cells", "cells_without_a_result": 0, "barrier_standard_error_eV": 0.1, "barrier_standard_error_is": "from the 0.14 eV by which such a contact's cells usually scatter", "chemical_potentials_against_the_elements_eV": {"Al": -0.27, "Sb": -0.27, "V": -0.47, "As": -0.63}, "cells": [{"contact_face": "(100)", "contact_strains_percent": [-2.5, -3.5], "area_angstrom2": 114.6, "formula": "Al54As47Sb48V48", "electron_barrier_eV": 1.13, "hole_barrier_eV": 0.45, "interface_energy_J_per_m2": 1.03, "k_mesh": [4, 2, 1], "largest_force_eV_per_angstrom": 0.072, "relaxation_settled": true, "thickest_mixed_layer_angstrom": 0.0, "contact_atoms": 95, "contact_atoms_over_3.6_angstrom_from_the_semiconductors": 63, "structure_from_the_learned_potential": {"lattice_angstrom": [[8.74, 0.0, 0.0], [0.0, 13.11, 0.0], [1.385, 4.368, 38.969]], "species": ["V", "V", "V", "V", "V", "V", "V", "V", "V", "V", "V", "V", "As", "As", "As", "As", "As", "As", "As", "As", "As", "As", "As", "As", "Al", "Al", "Al", "Al", "Al", "Al", "Sb", "Sb", "Sb", "Sb", "Sb", "Sb", "Al", "Al", "Al", "Al", "Al", "Al", "Sb", "Sb", "Sb", "Sb", "Sb", "Sb", "Al", "Al", "Al", "Al", "Al", "Al", "Sb", "Sb", "Sb", "Sb", "Sb", "Sb", "Al", "Al", "Al", "Al", "Al", "Al", "Sb", "Sb", "Sb", "Sb", "Sb", "Sb", "Al", "Al", "Al", "Al", "Al", "Al", "Sb", "Sb", "Sb", "Sb", "Sb", "Sb", "Al", "Al", "Al", "Al", "Al", "Al", "Sb", "Sb", "Sb", "Sb", "Sb", "Sb", "Al", "Al", "Al", "Al", "Al", "Al", "Sb", "Sb", "Sb", "Sb", "Sb", "Sb", "Al", "Al", "Al", "Al", "Al", "Al", "Sb", "Sb", "Sb", "Sb", "Sb", "Sb", "Al", "Al", "Al", "Al", "Al", "Al", "As", "As", "As", "As", "As", "As", "As", "As", "As", "As", "As", "V", "V", "V", "V", "V", "V", "V", "V", "V", "V", "V", "V", "As", "As", "As", "As", "V", "V", "V", "V", "As", "As", "As", "As", "As", "As", "As", "As", "V", "V", "V", "V", "V", "V", "V", "V", "V", "V", "V", "V", "V", "V", "V", "V", "As", "As", "As", "As", "As", "As", "As", "As", "V", "V", "V", "V", "As", "As", "As", "As"], "cartesian_positions_angstrom": [[4.129, 6.029, -15.507], [4.127, 2.709, -15.507], [4.083, 12.559, -15.476], [4.083, 9.285, -15.476], [7.298, 10.92, -14.856], [7.224, 1.077, -14.856], [7.218, 7.653, -14.857], [7.193, 4.366, -14.852], [1.067, 2.755, -14.301], [1.068, 5.981, -14.302], [1.048, 9.242, -14.267], [1.047, 12.607, -14.27], [2.878, 4.368, -14.201], [2.926, 1.107, -14.034], [2.926, 7.628, -14.031], [2.941, 10.923, -13.994], [5.798, 9.284, -13.682], [5.799, 12.559, -13.683], [5.77, 5.994, -13.638], [5.772, 2.736, -13.64], [8.608, 4.369, -12.873], [8.61, 1.151, -12.773], [8.61, 7.582, -12.773], [8.676, 10.924, -12.748], [6.408, 10.924, -11.799], [1.981, 2.225, -11.785], [1.983, 6.525, -11.783], [2.097, 10.923, -11.603], [6.686, 6.619, -11.453], [6.689, 2.127, -11.45], [2.292, 4.375, -10.133], [2.205, 0.052, -10.116], [2.203, 8.693, -10.11], [6.447, 8.84, -10.0], [6.449, 13.017, -10.001], [6.666, 4.374, -9.954], [8.72, 8.76, -8.554], [8.724, 13.094, -8.557], [4.414, 4.372, -8.508], [0.138, 4.372, -8.479], [4.305, 13.11, -8.463], [4.305, 8.742, -8.461], [4.368, 2.196, -6.954], [4.368, 6.546, -6.953], [4.347, 10.927, -6.936], [0.015, 2.163, -6.974], [0.015, 6.58, -6.973], [0.009, 10.927, -6.977], [6.555, 10.925, -5.408], [6.555, 2.185, -5.408], [6.555, 6.555, -5.408], [2.185, 10.925, -5.408], [2.185, 2.185, -5.408], [2.185, 6.555, -5.408], [6.555, 0.0, -3.863], [6.555, 4.37, -3.863], [6.555, 8.74, -3.863], [2.185, 0.0, -3.863], [2.185, 4.37, -3.863], [2.185, 8.74, -3.863], [0.0, 8.74, -2.318], [0.0, 13.11, -2.318], [0.0, 4.37, -2.318], [4.37, 8.74, -2.318], [4.37, 13.11, -2.318], [4.37, 4.37, -2.318], [0.0, 10.925, -0.772], [0.0, 2.185, -0.772], [0.0, 6.555, -0.772], [4.37, 10.925, -0.772], [4.37, 2.185, -0.772], [4.37, 6.555, -0.772], [2.185, 6.555, 0.772], [2.185, 10.925, 0.772], [2.185, 2.185, 0.772], [6.555, 6.555, 0.772], [6.555, 10.925, 0.772], [6.555, 2.185, 0.772], [2.185, 8.74, 2.318], [2.185, 0.0, 2.318], [2.185, 4.37, 2.318], [6.555, 8.74, 2.318], [6.555, 0.0, 2.318], [6.555, 4.37, 2.318], [4.37, 4.37, 3.863], [4.37, 8.74, 3.863], [4.37, 13.11, 3.863], [0.0, 4.37, 3.863], [0.0, 8.74, 3.863], [0.0, 13.11, 3.863], [4.37, 6.555, 5.408], [4.37, 10.925, 5.408], [4.37, 2.185, 5.408], [0.0, 6.555, 5.408], [0.0, 10.925, 5.408], [0.0, 2.185, 5.408], [6.565, 2.183, 6.958], [6.566, 6.49, 6.955], [6.565, 10.986, 6.954], [2.174, 2.184, 6.975], [2.172, 6.5, 6.945], [2.172, 10.979, 6.944], [6.631, 8.739, 8.371], [2.145, 8.74, 8.373], [2.14, 4.344, 8.567], [6.575, 4.315, 8.569], [6.575, 0.049, 8.569], [2.14, 0.023, 8.568], [4.387, 8.736, 9.755], [0.02, 8.739, 9.981], [4.354, 4.294, 10.072], [4.355, 0.067, 10.072], [8.725, 4.283, 10.208], [8.725, 0.08, 10.208], [4.47, 6.62, 11.326], [4.469, 10.851, 11.327], [8.709, 6.589, 11.597], [8.708, 10.886, 11.601], [4.236, 2.181, 11.74], [0.072, 2.182, 11.946], [2.304, 10.642, 12.823], [2.304, 6.836, 12.821], [6.487, 7.44, 12.875], [6.487, 10.028, 12.876], [6.408, 2.183, 13.253], [2.316, 2.182, 13.74], [2.994, 8.738, 14.273], [2.958, 5.075, 14.346], [2.956, 12.402, 14.347], [5.849, 3.727, 15.144], [5.848, 0.638, 15.145], [5.821, 10.451, 15.19], [5.822, 7.024, 15.192], [0.03, 8.734, 15.684], [8.703, 2.181, 15.749], [8.724, 5.429, 15.741], [8.722, 12.04, 15.74], [1.802, 7.037, 15.771], [1.8, 10.436, 15.773], [1.748, 3.782, 15.936], [1.744, 0.581, 15.939], [4.414, 12.152, 16.317], [4.412, 5.325, 16.318], [4.39, 8.737, 16.311], [4.463, 2.181, 16.529], [7.52, 7.1, 17.05], [7.52, 10.37, 17.05], [7.461, 3.807, 17.088], [7.462, 0.553, 17.088], [3.222, 10.401, 17.786], [3.214, 0.551, 17.895], [3.215, 3.81, 17.895], [3.221, 7.07, 17.786], [1.316, 12.034, 17.979], [1.319, 2.181, 18.021], [1.316, 5.436, 17.98], [1.34, 8.735, 17.937], [6.082, 12.011, 18.345], [6.085, 2.18, 18.399], [6.081, 5.46, 18.346], [6.089, 8.735, 18.314], [8.662, 10.369, 19.181], [8.641, 0.54, 19.216], [8.64, 3.814, 19.217], [8.662, 7.096, 19.181], [3.969, 12.001, 19.523], [3.96, 2.181, 19.577], [3.968, 5.471, 19.524], [3.967, 8.736, 19.472], [2.129, 0.538, 20.282], [2.129, 3.818, 20.281], [2.142, 7.106, 20.236], [2.142, 10.363, 20.235], [6.493, 0.531, 20.285], [6.493, 3.829, 20.286], [6.505, 7.098, 20.244], [6.505, 10.373, 20.243], [0.293, 12.004, 20.997], [0.292, 2.178, 21.02], [0.294, 5.464, 20.997], [0.287, 8.734, 20.981], [4.34, 0.532, 21.355], [4.34, 3.827, 21.355], [4.355, 7.102, 21.313], [4.355, 10.367, 21.313], [6.909, 12.017, 22.162], [6.903, 2.18, 22.186], [6.909, 5.454, 22.162], [6.907, 8.735, 22.148], [2.978, 12.003, 22.618], [2.972, 2.18, 22.662], [2.977, 5.469, 22.619], [2.947, 8.736, 22.499], [1.074, 0.526, 22.666], [1.073, 3.828, 22.664], [1.06, 7.101, 22.651], [1.06, 10.367, 22.651]]}, "structure_relaxed_in_r2scan": {"lattice_angstrom": [[8.74, 0.0, 0.0], [0.0, 13.11, 0.0], [1.414, 4.369, 38.956]], "species": ["V", "V", "V", "V", "V", "V", "V", "V", "V", "V", "V", "V", "As", "As", "As", "As", "As", "As", "As", "As", "As", "As", "As", "As", "Al", "Al", "Al", "Al", "Al", "Al", "Sb", "Sb", "Sb", "Sb", "Sb", "Sb", "Al", "Al", "Al", "Al", "Al", "Al", "Sb", "Sb", "Sb", "Sb", "Sb", "Sb", "Al", "Al", "Al", "Al", "Al", "Al", "Sb", "Sb", "Sb", "Sb", "Sb", "Sb", "Al", "Al", "Al", "Al", "Al", "Al", "Sb", "Sb", "Sb", "Sb", "Sb", "Sb", "Al", "Al", "Al", "Al", "Al", "Al", "Sb", "Sb", "Sb", "Sb", "Sb", "Sb", "Al", "Al", "Al", "Al", "Al", "Al", "Sb", "Sb", "Sb", "Sb", "Sb", "Sb", "Al", "Al", "Al", "Al", "Al", "Al", "Sb", "Sb", "Sb", "Sb", "Sb", "Sb", "Al", "Al", "Al", "Al", "Al", "Al", "Sb", "Sb", "Sb", "Sb", "Sb", "Sb", "Al", "Al", "Al", "Al", "Al", "Al", "As", "As", "As", "As", "As", "As", "As", "As", "As", "As", "As", "V", "V", "V", "V", "V", "V", "V", "V", "V", "V", "V", "V", "As", "As", "As", "As", "V", "V", "V", "V", "As", "As", "As", "As", "As", "As", "As", "As", "V", "V", "V", "V", "V", "V", "V", "V", "V", "V", "V", "V", "V", "V", "V", "V", "As", "As", "As", "As", "As", "As", "As", "As", "V", "V", "V", "V", "As", "As", "As", "As"], "cartesian_positions_angstrom": [[4.002, 6.008, -15.546], [4.001, 2.727, -15.547], [3.915, 12.556, -15.494], [3.912, 9.29, -15.494], [7.538, 10.923, -14.82], [7.414, 1.079, -14.821], [7.417, 7.656, -14.821], [7.256, 4.368, -14.818], [1.116, 2.769, -14.279], [1.115, 5.966, -14.28], [1.044, 9.228, -14.19], [1.043, 12.619, -14.19], [2.947, 4.368, -14.072], [2.964, 1.123, -14.0], [2.964, 7.612, -14.0], [2.95, 10.924, -13.942], [5.843, 9.296, -13.852], [5.842, 12.55, -13.85], [5.792, 6.021, -13.723], [5.791, 2.715, -13.722], [8.626, 4.368, -12.835], [8.638, 1.17, -12.689], [8.639, 7.566, -12.688], [8.726, 10.923, -12.631], [6.363, 10.924, -11.93], [1.978, 2.246, -11.755], [1.98, 6.499, -11.754], [2.154, 10.926, -11.532], [6.63, 6.601, -11.505], [6.63, 2.138, -11.504], [2.23, 4.372, -10.077], [2.24, 0.075, -10.092], [2.24, 8.669, -10.091], [6.444, 8.843, -10.072], [6.444, 13.006, -10.072], [6.608, 4.369, -9.98], [8.712, 8.759, -8.583], [8.712, 13.092, -8.583], [4.392, 4.37, -8.487], [0.063, 4.37, -8.468], [4.347, 13.107, -8.456], [4.347, 8.744, -8.456], [4.369, 2.19, -6.941], [4.369, 6.55, -6.941], [4.353, 10.926, -6.927], [0.005, 2.154, -6.972], [0.005, 6.588, -6.972], [0.006, 10.925, -6.988], [6.555, 10.925, -5.408], [6.555, 2.185, -5.408], [6.555, 6.555, -5.408], [2.185, 10.925, -5.408], [2.185, 2.185, -5.408], [2.185, 6.555, -5.408], [6.555, 0.0, -3.863], [6.555, 4.37, -3.863], [6.555, 8.74, -3.863], [2.185, 0.0, -3.863], [2.185, 4.37, -3.863], [2.185, 8.74, -3.863], [0.0, 8.74, -2.318], [0.0, 13.11, -2.318], [0.0, 4.37, -2.318], [4.37, 8.74, -2.318], [4.37, 13.11, -2.318], [4.37, 4.37, -2.318], [0.0, 10.925, -0.772], [0.0, 2.185, -0.772], [0.0, 6.555, -0.772], [4.37, 10.925, -0.772], [4.37, 2.185, -0.772], [4.37, 6.555, -0.772], [2.185, 6.555, 0.772], [2.185, 10.925, 0.772], [2.185, 2.185, 0.772], [6.555, 6.555, 0.772], [6.555, 10.925, 0.772], [6.555, 2.185, 0.772], [2.185, 8.74, 2.318], [2.185, 0.0, 2.318], [2.185, 4.37, 2.318], [6.555, 8.74, 2.318], [6.555, 0.0, 2.318], [6.555, 4.37, 2.318], [4.37, 4.37, 3.863], [4.37, 8.74, 3.863], [4.37, 13.11, 3.863], [0.0, 4.37, 3.863], [0.0, 8.74, 3.863], [0.0, 13.11, 3.863], [4.37, 6.555, 5.408], [4.37, 10.925, 5.408], [4.37, 2.185, 5.408], [0.0, 6.555, 5.408], [0.0, 10.925, 5.408], [0.0, 2.185, 5.408], [6.567, 2.184, 6.962], [6.568, 6.504, 6.955], [6.568, 10.976, 6.955], [2.176, 2.184, 6.97], [2.174, 6.511, 6.948], [2.174, 10.968, 6.948], [6.632, 8.74, 8.389], [2.143, 8.74, 8.393], [2.156, 4.346, 8.554], [6.586, 4.326, 8.561], [6.586, 0.042, 8.561], [2.156, 0.022, 8.554], [4.388, 8.739, 9.775], [0.02, 8.74, 10.007], [4.366, 4.3, 10.067], [4.366, 0.068, 10.067], [8.746, 4.295, 10.192], [8.746, 0.074, 10.192], [4.47, 6.619, 11.346], [4.47, 10.859, 11.346], [8.699, 6.584, 11.62], [8.699, 10.895, 11.62], [4.275, 2.184, 11.74], [0.093, 2.184, 11.92], [2.303, 10.645, 12.828], [2.303, 6.831, 12.828], [6.485, 7.449, 12.901], [6.485, 10.028, 12.9], [6.449, 2.183, 13.273], [2.331, 2.184, 13.695], [2.98, 8.738, 14.267], [2.957, 5.044, 14.33], [2.958, 12.432, 14.33], [5.847, 3.718, 15.168], [5.847, 0.647, 15.168], [5.803, 10.46, 15.226], [5.803, 7.015, 15.226], [-0.04, 8.737, 15.632], [8.649, 2.182, 15.727], [8.654, 5.428, 15.654], [8.654, 12.047, 15.654], [1.739, 7.046, 15.758], [1.739, 10.429, 15.759], [1.704, 3.786, 15.935], [1.704, 0.579, 15.936], [4.366, 12.194, 16.314], [4.366, 5.281, 16.314], [4.343, 8.738, 16.292], [4.396, 2.182, 16.536], [7.558, 7.096, 17.059], [7.558, 10.378, 17.059], [7.473, 3.822, 17.109], [7.474, 0.542, 17.109], [3.184, 10.408, 17.781], [3.185, 0.555, 17.907], [3.185, 3.809, 17.906], [3.184, 7.067, 17.781], [1.305, 12.052, 17.933], [1.293, 2.182, 17.999], [1.305, 5.422, 17.932], [1.329, 8.737, 17.887], [6.084, 12.008, 18.347], [6.082, 2.182, 18.393], [6.084, 5.466, 18.347], [6.079, 8.737, 18.291], [8.672, 10.374, 19.184], [8.642, 0.54, 19.233], [8.642, 3.824, 19.233], [8.672, 7.1, 19.184], [3.981, 12.006, 19.514], [3.978, 2.182, 19.561], [3.98, 5.468, 19.513], [3.97, 8.737, 19.459], [2.123, 0.544, 20.28], [2.123, 3.819, 20.28], [2.139, 7.095, 20.228], [2.139, 10.379, 20.228], [6.51, 0.525, 20.32], [6.51, 3.838, 20.32], [6.514, 7.106, 20.242], [6.515, 10.368, 20.243], [0.261, 12.003, 21.022], [0.257, 2.182, 21.049], [0.262, 5.472, 21.022], [0.267, 8.737, 20.984], [4.334, 0.533, 21.323], [4.334, 3.832, 21.323], [4.347, 7.114, 21.277], [4.347, 10.361, 21.278], [6.905, 12.011, 22.23], [6.907, 2.182, 22.289], [6.905, 5.463, 22.228], [6.907, 8.737, 22.18], [3.004, 11.995, 22.628], [3.006, 2.182, 22.671], [3.004, 5.479, 22.627], [3.004, 8.738, 22.58], [1.149, 0.526, 22.646], [1.148, 3.838, 22.646], [1.124, 7.121, 22.639], [1.124, 10.353, 22.639]]}}, {"contact_face": "(001)", "contact_strains_percent": [5.7, -6.3], "area_angstrom2": 114.6, "formula": "Al54As60Sb48V75", "electron_barrier_eV": 1.08, "hole_barrier_eV": 0.49, "interface_energy_J_per_m2": 1.02, "k_mesh": [4, 2, 1], "largest_force_eV_per_angstrom": 0.106, "relaxation_settled": true, "thickest_mixed_layer_angstrom": 0.0, "contact_atoms": 135, "contact_atoms_over_3.6_angstrom_from_the_semiconductors": 105, "structure_from_the_learned_potential": {"lattice_angstrom": [[8.74, 0.0, 0.0], [0.0, 13.11, 0.0], [3.973, 2.485, 43.784]], "species": ["V", "V", "V", "V", "V", "V", "V", "V", "V", "V", "V", "V", "V", "V", "V", "As", "As", "As", "As", "As", "V", "V", "V", "V", "V", "As", "As", "As", "As", "As", "Al", "Al", "Al", "Al", "Al", "Al", "Sb", "Sb", "Sb", "Sb", "Sb", "Sb", "Al", "Al", "Al", "Al", "Al", "Al", "Sb", "Sb", "Sb", "Sb", "Sb", "Sb", "Al", "Al", "Al", "Al", "Al", "Al", "Sb", "Sb", "Sb", "Sb", "Sb", "Sb", "Al", "Al", "Al", "Al", "Al", "Al", "Sb", "Sb", "Sb", "Sb", "Sb", "Sb", "Al", "Al", "Al", "Al", "Al", "Al", "Sb", "Sb", "Sb", "Sb", "Sb", "Sb", "Al", "Al", "Al", "Al", "Al", "Al", "Sb", "Sb", "Sb", "Sb", "Sb", "Sb", "Al", "Al", "Al", "Al", "Al", "Al", "Sb", "Sb", "Sb", "Sb", "Sb", "Sb", "Al", "Al", "Al", "Al", "Al", "Al", "Sb", "Sb", "Sb", "Sb", "Sb", "Sb", "Al", "Al", "Al", "Al", "Al", "Al", "As", "As", "As", "As", "As", "As", "V", "V", "As", "As", "V", "As", "As", "V", "V", "V", "V", "V", "V", "V", "As", "As", "As", "As", "As", "V", "V", "V", "V", "V", "As", "As", "As", "As", "As", "V", "V", "V", "V", "V", "V", "V", "V", "V", "V", "V", "V", "V", "V", "V", "As", "As", "As", "As", "As", "V", "V", "V", "V", "V", "As", "As", "As", "As", "As", "V", "V", "V", "V", "V", "As", "As", "As", "As", "As", "V", "V", "V", "V", "V", "As", "As", "As", "As", "As", "V", "V", "V", "V", "V", "As", "As", "As", "As", "As", "V", "V", "V", "V", "V", "As", "As", "As", "As", "As"], "cartesian_positions_angstrom": [[2.648, 13.017, -15.936], [4.375, 10.371, -15.928], [0.895, 2.516, -15.92], [7.846, 5.149, -15.927], [6.102, 7.775, -15.911], [3.117, 7.748, -15.412], [8.452, 12.934, -15.386], [4.968, 5.081, -15.4], [1.427, 10.364, -15.373], [6.69, 2.509, -15.36], [2.035, 5.067, -14.974], [7.279, 10.347, -14.902], [0.225, 7.756, -14.925], [3.843, 2.502, -14.91], [5.609, 12.989, -14.874], [3.51, 11.689, -14.047], [8.721, 3.84, -13.999], [1.793, 1.225, -13.983], [6.941, 6.461, -13.974], [5.152, 9.039, -13.954], [4.387, 6.669, -13.609], [8.057, 1.47, -13.566], [1.026, 11.92, -13.541], [2.645, 9.28, -13.53], [6.222, 4.076, -13.486], [1.833, 6.854, -13.326], [3.71, 4.309, -13.269], [0.174, 9.565, -13.226], [5.478, 1.667, -13.216], [7.277, 12.179, -13.145], [1.107, 2.026, -11.576], [3.265, 11.032, -11.503], [5.865, 6.639, -11.491], [5.865, 11.113, -11.274], [7.035, 2.028, -11.231], [3.059, 6.577, -11.214], [2.115, 13.09, -10.154], [2.093, 4.268, -10.189], [6.684, 8.808, -10.13], [6.515, 4.406, -10.119], [2.37, 8.855, -10.06], [6.472, 0.015, -9.654], [4.279, 4.299, -8.591], [0.107, 8.757, -8.575], [8.733, 4.418, -8.546], [4.528, 8.753, -8.484], [0.043, 13.038, -8.42], [4.193, 0.056, -8.389], [4.343, 2.236, -6.911], [4.369, 6.511, -7.007], [4.362, 10.926, -6.934], [0.011, 2.206, -6.986], [0.012, 6.585, -6.99], [0.02, 10.866, -6.924], [6.555, 10.925, -5.408], [6.555, 2.185, -5.408], [6.555, 6.555, -5.408], [2.185, 10.925, -5.408], [2.185, 2.185, -5.408], [2.185, 6.555, -5.408], [6.555, 0.0, -3.863], [6.555, 4.37, -3.863], [6.555, 8.74, -3.863], [2.185, 0.0, -3.863], [2.185, 4.37, -3.863], [2.185, 8.74, -3.863], [0.0, 8.74, -2.318], [0.0, 13.11, -2.318], [0.0, 4.37, -2.318], [4.37, 8.74, -2.318], [4.37, 13.11, -2.318], [4.37, 4.37, -2.318], [0.0, 10.925, -0.772], [0.0, 2.185, -0.772], [0.0, 6.555, -0.772], [4.37, 10.925, -0.772], [4.37, 2.185, -0.772], [4.37, 6.555, -0.772], [2.185, 6.555, 0.772], [2.185, 10.925, 0.772], [2.185, 2.185, 0.772], [6.555, 6.555, 0.772], [6.555, 10.925, 0.772], [6.555, 2.185, 0.772], [2.185, 8.74, 2.318], [2.185, 0.0, 2.318], [2.185, 4.37, 2.318], [6.555, 8.74, 2.318], [6.555, 0.0, 2.318], [6.555, 4.37, 2.318], [4.37, 4.37, 3.863], [4.37, 8.74, 3.863], [4.37, 13.11, 3.863], [0.0, 4.37, 3.863], [0.0, 8.74, 3.863], [0.0, 13.11, 3.863], [4.37, 6.555, 5.408], [4.37, 10.925, 5.408], [4.37, 2.185, 5.408], [0.0, 6.555, 5.408], [0.0, 10.925, 5.408], [0.0, 2.185, 5.408], [6.551, 2.175, 6.972], [6.55, 6.556, 6.948], [6.549, 10.933, 6.954], [2.187, 2.164, 6.967], [2.187, 6.579, 6.944], [2.191, 10.915, 6.939], [6.536, 8.742, 8.477], [2.203, 4.387, 8.475], [2.167, 8.757, 8.494], [6.496, 4.378, 8.514], [2.231, 13.069, 8.52], [6.59, 13.099, 8.545], [8.732, 4.464, 9.957], [8.71, 8.819, 10.026], [4.352, 8.684, 10.027], [0.06, 0.007, 10.078], [4.402, 13.047, 10.099], [4.324, 4.33, 10.113], [0.111, 2.298, 11.454], [8.65, 6.627, 11.509], [4.476, 10.818, 11.601], [4.285, 6.516, 11.667], [4.38, 2.13, 11.666], [8.688, 10.961, 11.71], [2.209, 10.07, 12.819], [2.028, 7.292, 12.946], [6.722, 1.812, 12.989], [6.518, 7.312, 13.009], [6.563, 10.005, 13.216], [2.137, 2.103, 13.245], [0.963, 0.546, 14.802], [7.962, 3.216, 14.867], [4.595, 8.476, 14.909], [6.283, 5.804, 14.927], [2.777, 11.116, 14.978], [2.974, 3.724, 15.013], [0.222, 11.249, 15.129], [3.746, 6.093, 15.154], [8.24, 8.856, 15.132], [6.379, 11.602, 15.141], [2.013, 8.7, 15.169], [1.226, 6.267, 15.169], [4.648, 1.076, 15.226], [5.468, 3.41, 15.263], [7.136, 0.813, 15.278], [0.946, 2.429, 16.529], [8.009, 5.046, 16.621], [2.731, 12.96, 16.628], [4.497, 10.301, 16.622], [6.271, 7.663, 16.686], [0.791, 11.708, 17.428], [4.307, 6.461, 17.452], [2.564, 9.089, 17.468], [6.066, 3.839, 17.502], [7.796, 1.24, 17.506], [3.581, 4.102, 17.443], [0.088, 9.36, 17.499], [1.858, 6.729, 17.502], [7.066, 11.976, 17.513], [5.316, 1.494, 17.556], [1.181, 4.4, 18.046], [2.874, 1.822, 18.059], [4.642, 12.286, 18.078], [8.194, 7.035, 18.075], [6.412, 9.669, 18.078], [6.105, 5.768, 19.036], [7.872, 3.153, 19.068], [4.345, 8.37, 19.046], [2.567, 10.992, 19.036], [0.852, 0.496, 19.032], [6.554, 0.405, 19.531], [8.311, 10.909, 19.504], [4.784, 3.053, 19.521], [3.069, 5.65, 19.505], [1.324, 8.288, 19.515], [1.836, 2.988, 20.001], [3.565, 0.366, 19.98], [8.843, 5.59, 19.979], [7.081, 8.211, 19.975], [5.323, 10.84, 19.987], [8.499, 1.667, 20.958], [1.497, 12.163, 20.958], [6.745, 4.3, 20.961], [5.002, 6.914, 20.958], [3.251, 9.544, 20.956], [4.307, 4.591, 21.478], [6.049, 1.968, 21.467], [2.565, 7.213, 21.47], [0.81, 9.832, 21.468], [7.796, 12.452, 21.469], [8.832, 7.476, 21.59], [1.841, 4.863, 21.6], [7.08, 10.097, 21.587], [5.319, 12.724, 21.595], [3.58, 2.235, 21.603], [6.872, 6.249, 22.505], [8.619, 3.625, 22.5], [5.121, 8.871, 22.498], [3.363, 11.497, 22.506], [1.618, 1.007, 22.512], [5.012, 5.068, 23.784], [6.753, 2.44, 23.768], [3.262, 7.69, 23.781], [1.5, 10.313, 23.773], [8.49, 12.933, 23.771], [5.951, 13.166, 23.933], [7.698, 10.544, 23.929], [4.212, 2.679, 23.94], [2.47, 5.3, 23.94], [0.716, 7.922, 23.929], [1.676, 2.917, 24.112], [3.415, 0.295, 24.104], [8.672, 5.535, 24.099], [6.916, 8.158, 24.105], [5.162, 10.779, 24.097], [8.547, 1.73, 25.351], [1.544, 12.228, 25.352], [6.818, 4.341, 25.351], [5.059, 6.974, 25.384], [3.295, 9.606, 25.362], [6.59, 0.497, 26.278], [8.327, 10.981, 26.269], [4.854, 3.122, 26.28], [3.104, 5.736, 26.287], [1.338, 8.373, 26.271], [2.385, 3.381, 26.405], [4.116, 0.776, 26.393], [0.641, 6.001, 26.39], [7.607, 8.631, 26.399], [5.848, 11.263, 26.386], [6.957, 6.286, 26.93], [8.7, 3.674, 26.964], [5.16, 8.941, 26.948], [3.411, 11.571, 26.938], [1.68, 1.063, 26.962]]}, "structure_relaxed_in_r2scan": {"lattice_angstrom": [[8.74, 0.0, 0.0], [0.0, 13.11, 0.0], [3.872, 2.448, 43.798]], "species": ["V", "V", "V", "V", "V", "V", "V", "V", "V", "V", "V", "V", "V", "V", "V", "As", "As", "As", "As", "As", "V", "V", "V", "V", "V", "As", "As", "As", "As", "As", "Al", "Al", "Al", "Al", "Al", "Al", "Sb", "Sb", "Sb", "Sb", "Sb", "Sb", "Al", "Al", "Al", "Al", "Al", "Al", "Sb", "Sb", "Sb", "Sb", "Sb", "Sb", "Al", "Al", "Al", "Al", "Al", "Al", "Sb", "Sb", "Sb", "Sb", "Sb", "Sb", "Al", "Al", "Al", "Al", "Al", "Al", "Sb", "Sb", "Sb", "Sb", "Sb", "Sb", "Al", "Al", "Al", "Al", "Al", "Al", "Sb", "Sb", "Sb", "Sb", "Sb", "Sb", "Al", "Al", "Al", "Al", "Al", "Al", "Sb", "Sb", "Sb", "Sb", "Sb", "Sb", "Al", "Al", "Al", "Al", "Al", "Al", "Sb", "Sb", "Sb", "Sb", "Sb", "Sb", "Al", "Al", "Al", "Al", "Al", "Al", "Sb", "Sb", "Sb", "Sb", "Sb", "Sb", "Al", "Al", "Al", "Al", "Al", "Al", "As", "As", "As", "As", "As", "As", "V", "V", "As", "As", "V", "As", "As", "V", "V", "V", "V", "V", "V", "V", "As", "As", "As", "As", "As", "V", "V", "V", "V", "V", "As", "As", "As", "As", "As", "V", "V", "V", "V", "V", "V", "V", "V", "V", "V", "V", "V", "V", "V", "V", "As", "As", "As", "As", "As", "V", "V", "V", "V", "V", "As", "As", "As", "As", "As", "V", "V", "V", "V", "V", "As", "As", "As", "As", "As", "V", "V", "V", "V", "V", "As", "As", "As", "As", "As", "V", "V", "V", "V", "V", "As", "As", "As", "As", "As", "V", "V", "V", "V", "V", "As", "As", "As", "As", "As"], "cartesian_positions_angstrom": [[2.707, 13.029, -15.942], [4.439, 10.395, -15.895], [0.96, 2.543, -15.887], [7.94, 5.178, -15.921], [6.16, 7.788, -15.869], [3.164, 7.768, -15.404], [8.513, 12.931, -15.383], [5.014, 5.075, -15.398], [1.484, 10.374, -15.37], [6.732, 2.508, -15.346], [1.952, 5.024, -15.064], [7.163, 10.245, -15.015], [0.139, 7.656, -15.04], [3.772, 2.453, -15.006], [5.61, 12.969, -14.917], [3.538, 11.696, -14.005], [8.742, 3.834, -13.934], [1.826, 1.202, -13.963], [6.947, 6.424, -13.926], [5.16, 9.024, -13.893], [4.402, 6.654, -13.62], [8.089, 1.467, -13.575], [1.048, 11.906, -13.545], [2.656, 9.287, -13.526], [6.242, 4.037, -13.49], [1.819, 6.85, -13.359], [3.707, 4.286, -13.315], [0.159, 9.557, -13.297], [5.452, 1.637, -13.204], [7.277, 12.136, -13.186], [1.093, 2.021, -11.571], [3.273, 11.021, -11.462], [5.832, 6.662, -11.471], [5.876, 11.117, -11.313], [7.034, 2.05, -11.269], [3.046, 6.514, -11.27], [2.112, 13.082, -10.138], [2.096, 4.235, -10.181], [6.663, 8.823, -10.12], [6.514, 4.418, -10.126], [2.362, 8.806, -10.093], [6.465, 0.024, -9.698], [4.286, 4.293, -8.586], [0.11, 8.751, -8.587], [8.729, 4.428, -8.54], [4.496, 8.77, -8.48], [0.03, 13.029, -8.421], [4.195, 0.075, -8.4], [4.348, 2.236, -6.901], [4.369, 6.517, -7.006], [4.359, 10.946, -6.933], [0.01, 2.204, -6.987], [0.01, 6.591, -6.98], [0.015, 10.855, -6.928], [6.555, 10.925, -5.408], [6.555, 2.185, -5.408], [6.555, 6.555, -5.408], [2.185, 10.925, -5.408], [2.185, 2.185, -5.408], [2.185, 6.555, -5.408], [6.555, 0.0, -3.863], [6.555, 4.37, -3.863], [6.555, 8.74, -3.863], [2.185, 0.0, -3.863], [2.185, 4.37, -3.863], [2.185, 8.74, -3.863], [0.0, 8.74, -2.318], [0.0, 13.11, -2.318], [0.0, 4.37, -2.318], [4.37, 8.74, -2.318], [4.37, 13.11, -2.318], [4.37, 4.37, -2.318], [0.0, 10.925, -0.772], [0.0, 2.185, -0.772], [0.0, 6.555, -0.772], [4.37, 10.925, -0.772], [4.37, 2.185, -0.772], [4.37, 6.555, -0.772], [2.185, 6.555, 0.772], [2.185, 10.925, 0.772], [2.185, 2.185, 0.772], [6.555, 6.555, 0.772], [6.555, 10.925, 0.772], [6.555, 2.185, 0.772], [2.185, 8.74, 2.318], [2.185, 0.0, 2.318], [2.185, 4.37, 2.318], [6.555, 8.74, 2.318], [6.555, 0.0, 2.318], [6.555, 4.37, 2.318], [4.37, 4.37, 3.863], [4.37, 8.74, 3.863], [4.37, 13.11, 3.863], [0.0, 4.37, 3.863], [0.0, 8.74, 3.863], [0.0, 13.11, 3.863], [4.37, 6.555, 5.408], [4.37, 10.925, 5.408], [4.37, 2.185, 5.408], [0.0, 6.555, 5.408], [0.0, 10.925, 5.408], [0.0, 2.185, 5.408], [6.555, 2.17, 6.974], [6.555, 6.54, 6.947], [6.551, 10.93, 6.958], [2.19, 2.159, 6.964], [2.189, 6.573, 6.945], [2.196, 10.917, 6.939], [6.556, 8.727, 8.465], [2.219, 4.377, 8.461], [2.172, 8.756, 8.487], [6.509, 4.368, 8.516], [2.25, 13.067, 8.516], [6.611, 13.096, 8.543], [8.757, 4.423, 9.943], [8.723, 8.798, 10.03], [4.37, 8.696, 10.002], [0.086, -0.031, 10.083], [4.426, 13.059, 10.097], [4.33, 4.342, 10.106], [0.153, 2.26, 11.449], [8.711, 6.577, 11.492], [4.523, 10.823, 11.592], [4.304, 6.539, 11.652], [4.395, 2.147, 11.676], [8.698, 10.929, 11.735], [2.264, 10.098, 12.814], [2.054, 7.331, 12.951], [6.766, 1.729, 12.954], [6.569, 7.278, 12.957], [6.551, 9.948, 13.255], [2.164, 2.094, 13.248], [0.976, 0.597, 14.848], [7.921, 3.225, 14.839], [4.584, 8.492, 14.941], [6.309, 5.857, 14.943], [2.736, 11.117, 14.988], [2.967, 3.746, 15.006], [0.154, 11.268, 15.18], [3.763, 6.106, 15.19], [8.238, 8.862, 15.165], [6.342, 11.618, 15.146], [2.003, 8.709, 15.21], [1.239, 6.277, 15.163], [4.666, 1.106, 15.222], [5.423, 3.468, 15.3], [7.14, 0.812, 15.272], [0.935, 2.455, 16.606], [8.023, 5.07, 16.662], [2.743, 12.974, 16.665], [4.508, 10.332, 16.681], [6.256, 7.694, 16.758], [0.799, 11.733, 17.452], [4.301, 6.484, 17.481], [2.562, 9.108, 17.494], [6.068, 3.876, 17.514], [7.782, 1.249, 17.508], [3.594, 4.126, 17.424], [0.102, 9.387, 17.515], [1.865, 6.76, 17.495], [7.086, 11.983, 17.504], [5.324, 1.533, 17.554], [1.19, 4.439, 18.057], [2.887, 1.844, 18.066], [4.658, 12.317, 18.094], [8.195, 7.06, 18.09], [6.423, 9.691, 18.104], [6.094, 5.797, 19.085], [7.865, 3.176, 19.076], [4.34, 8.393, 19.091], [2.578, 11.022, 19.072], [0.844, 0.535, 19.068], [6.552, 0.422, 19.528], [8.314, 10.92, 19.518], [4.786, 3.069, 19.523], [3.061, 5.672, 19.518], [1.316, 8.298, 19.529], [1.804, 2.986, 19.971], [3.54, 0.372, 19.958], [8.817, 5.594, 19.967], [7.063, 8.213, 19.967], [5.289, 10.837, 19.972], [8.466, 1.678, 20.967], [1.468, 12.175, 20.966], [6.727, 4.301, 20.971], [4.981, 6.919, 20.981], [3.221, 9.548, 20.973], [4.28, 4.594, 21.49], [6.019, 1.973, 21.48], [2.539, 7.212, 21.492], [0.781, 9.839, 21.491], [7.768, 12.458, 21.486], [8.81, 7.482, 21.6], [1.817, 4.864, 21.605], [7.056, 10.109, 21.591], [5.296, 12.734, 21.591], [3.551, 2.246, 21.6], [6.857, 6.236, 22.515], [8.594, 3.618, 22.51], [5.102, 8.874, 22.484], [3.337, 11.502, 22.486], [1.588, 1.008, 22.509], [4.993, 5.058, 23.795], [6.723, 2.432, 23.773], [3.238, 7.686, 23.797], [1.475, 10.311, 23.791], [8.461, 12.925, 23.779], [5.916, 13.158, 23.941], [7.668, 10.539, 23.946], [4.184, 2.676, 23.947], [2.456, 5.296, 23.953], [0.694, 7.921, 23.949], [1.656, 2.916, 24.106], [3.385, 0.292, 24.096], [8.654, 5.53, 24.103], [6.891, 8.152, 24.102], [5.128, 10.776, 24.086], [8.524, 1.728, 25.33], [1.511, 12.223, 25.367], [6.797, 4.33, 25.357], [5.027, 6.961, 25.395], [3.255, 9.59, 25.401], [6.574, 0.491, 26.283], [8.296, 10.977, 26.295], [4.832, 3.117, 26.293], [3.078, 5.719, 26.309], [1.307, 8.355, 26.298], [2.369, 3.37, 26.388], [4.103, 0.772, 26.37], [0.632, 5.982, 26.383], [7.595, 8.631, 26.387], [5.833, 11.271, 26.355], [6.933, 6.288, 26.911], [8.68, 3.65, 26.952], [5.147, 8.94, 26.897], [3.393, 11.569, 26.906], [1.652, 1.068, 26.933]]}}], "notes_on_the_results": {"notes": ["the search could add or remove atoms at the chemical potentials given, as if from a reservoir, and the interface energy includes what that gained; had the two crystals been their only source, with pure elements left over, the same cells would give 1.47 J/m², or less if those elements reacted in turn"]}, "run_times": ["structure search with the learned potential PET-MAD, 2 runs (197 to 237 atoms): 1,553 to 1,558 s each on 16 vCPUs (AMD EPYC).", "r²SCAN relaxation in our DFT code, 2 runs (197 to 237 atoms): 406 to 515 s each on 60 vCPUs (AMD EPYC, Intel Xeon).", "r²SCAN single point in our DFT code (197 atoms): 356 s on 60 vCPUs (AMD EPYC).", "r²SCAN single point in our DFT code (237 atoms): 226 s on 60 vCPUs (AMD EPYC)."]}